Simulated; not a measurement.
{"series": "Ions by the loss of OtBu from Sn(OtBu)ₙ, in the gas", "what_changes": "the number of OtBu ligands, n", "about": "These values are gathered from the members' own records, and the series may have further members that aren't given here. A pair of members is compared in the methods that have both. The methods disagree on it if two put it in opposite orders, each by more than any stated margin, and it's otherwise too close to tell if one is within that margin. Signs are counted likewise. A percentage is null where the mean size is within the margin. Agreement between methods doesn't show that they're right.", "quantities": [{"quantity": "the threshold at 0 K of dissociative attachment, with the electron on what is lost, in eV", "methods_and_checks": ["A threshold is the least energy that an electron has to bring for the parts at rest, with no barrier or resonance calculated, and a negative one means that the step gives out energy. Single points in PySCF, in a triple-zeta basis with diffuse functions (quadruple zeta for CCSD(T)), on ωB97X-D3(BJ) structures, with a shared spin–orbit shift and, unless the value is vertical, zero-point energy. A member may never have been made. Each ion has the lowest form that any start reached. Other isomers weren't searched for, and may lie lower. Thresholds of attachment aren't checked against measurements."], "members": [{"member": "e⁻ + Sn(OtBu) → Sn + OtBu⁻", "note": "One determinant may give only part of the spin–orbit lowering of the free Sn, so thresholds that produce it may be too high.", "ωB97M-V": 1.43, "PBE0-D3(BJ)": 1.46, "r²SCAN-D4": 1.46, "B2GP-PLYP-D3(BJ)": 1.52, "CCSD(T)": 1.42}, {"member": "e⁻ + Sn(OtBu)2 → Sn(OtBu) + OtBu⁻", "ωB97M-V": 1.79, "PBE0-D3(BJ)": 1.75, "r²SCAN-D4": 1.72, "B2GP-PLYP-D3(BJ)": 1.85}, {"member": "e⁻ + Sn(OtBu)3 → Sn(OtBu)2 + OtBu⁻", "ωB97M-V": -0.31, "PBE0-D3(BJ)": -0.26, "r²SCAN-D4": -0.2, "B2GP-PLYP-D3(BJ)": -0.36}, {"member": "e⁻ + Sn(OtBu)4 → Sn(OtBu)3 + OtBu⁻", "ωB97M-V": 1.63, "PBE0-D3(BJ)": 1.49, "r²SCAN-D4": 1.34, "B2GP-PLYP-D3(BJ)": 1.61}], "agreement": {"margin": 0.05, "all methods": {"on_each_member's_sign": {"agree": 4, "disagree": 0}, "on_each_pair's_order": {"agree": 5, "disagree": 1}}, "PBE0-D3(BJ) against ωB97M-V": {"on_each_member's_sign": {"agree": 4, "disagree": 0}, "on_each_pair's_order": {"agree": 5, "disagree": 0, "too_close_to_tell": 1}, "mean_difference": -0.025, "mean_absolute_difference_as_percent_of_the_mean_size": 5.0, "mean_absolute_difference_in_changes_between_members_as_percent_of_their_mean_size": 9.8}, "r²SCAN-D4 against ωB97M-V": {"on_each_member's_sign": {"agree": 4, "disagree": 0}, "on_each_pair's_order": {"agree": 5, "disagree": 1}, "mean_difference": -0.055, "mean_absolute_difference_as_percent_of_the_mean_size": 9.7, "mean_absolute_difference_in_changes_between_members_as_percent_of_their_mean_size": 20.0}, "B2GP-PLYP-D3(BJ) against ωB97M-V": {"on_each_member's_sign": {"agree": 4, "disagree": 0}, "on_each_pair's_order": {"agree": 6, "disagree": 0}, "mean_difference": 0.02, "mean_absolute_difference_as_percent_of_the_mean_size": 4.3, "mean_absolute_difference_in_changes_between_members_as_percent_of_their_mean_size": 7.7}}}, {"quantity": "the threshold at 0 K of dissociative ionisation, in eV", "methods_and_checks": ["A threshold is the least energy that an electron has to bring for the parts at rest, with no barrier or resonance calculated, and a negative one means that the step gives out energy. Single points in PySCF, in a triple-zeta basis with diffuse functions (quadruple zeta for CCSD(T)), on ωB97X-D3(BJ) structures, with a shared spin–orbit shift and, unless the value is vertical, zero-point energy. A member may never have been made. Each ion has the lowest form that any start reached. Other isomers weren't searched for, and may lie lower. The check that follows covers only the members that are marked as within it. On 16 measured thresholds of dissociative ionisation (of halomethanes, three hydrides and three carbonyls), ωB97M-V is off by a mean of 0.25 eV (2.1%), which passes the limit of 3% that was set beforehand, as do its trends."], "members": [{"member": "e⁻ + Sn(OtBu) → Sn⁺ + OtBu + 2 e⁻", "ωB97M-V": 10.25, "PBE0-D3(BJ)": 10.28, "r²SCAN-D4": 10.42, "B2GP-PLYP-D3(BJ)": 10.41, "CCSD(T)": 10.44}, {"member": "e⁻ + Sn(OtBu)2 → Sn(OtBu)⁺ + OtBu + 2 e⁻", "ωB97M-V": 9.8, "PBE0-D3(BJ)": 9.67, "r²SCAN-D4": 9.7, "B2GP-PLYP-D3(BJ)": 9.82}, {"member": "e⁻ + Sn(OtBu)3 → Sn(OtBu)2⁺ + OtBu + 2 e⁻", "ωB97M-V": 9.9, "PBE0-D3(BJ)": 9.67, "r²SCAN-D4": 9.71, "B2GP-PLYP-D3(BJ)": 9.98}, {"member": "e⁻ + Sn(OtBu)4 → Sn(OtBu)3⁺ + OtBu + 2 e⁻", "ωB97M-V": 10.27, "PBE0-D3(BJ)": 9.97, "r²SCAN-D4": 9.89, "B2GP-PLYP-D3(BJ)": 10.19}], "agreement": {"margin": 0.05, "all methods": {"on_each_member's_sign": {"agree": 4, "disagree": 0}, "on_each_pair's_order": {"agree": 4, "disagree": 0, "too_close_to_tell": 2}}, "PBE0-D3(BJ) against ωB97M-V": {"on_each_member's_sign": {"agree": 4, "disagree": 0}, "on_each_pair's_order": {"agree": 4, "disagree": 0, "too_close_to_tell": 2}, "mean_difference": -0.158, "mean_absolute_difference_as_percent_of_the_mean_size": 1.7, "mean_absolute_difference_in_changes_between_members_as_percent_of_their_mean_size": 61.9}, "r²SCAN-D4 against ωB97M-V": {"on_each_member's_sign": {"agree": 4, "disagree": 0}, "on_each_pair's_order": {"agree": 4, "disagree": 0, "too_close_to_tell": 2}, "mean_difference": -0.125, "mean_absolute_difference_as_percent_of_the_mean_size": 2.1, "mean_absolute_difference_in_changes_between_members_as_percent_of_their_mean_size": 98.9}, "B2GP-PLYP-D3(BJ) against ωB97M-V": {"on_each_member's_sign": {"agree": 4, "disagree": 0}, "on_each_pair's_order": {"agree": 5, "disagree": 0, "too_close_to_tell": 1}, "mean_difference": 0.045, "mean_absolute_difference_as_percent_of_the_mean_size": 0.8, "mean_absolute_difference_in_changes_between_members_as_percent_of_their_mean_size": 44.3}}}, {"quantity": "the threshold at 0 K of dissociative attachment, with the electron on what remains, in eV", "methods_and_checks": ["A threshold is the least energy that an electron has to bring for the parts at rest, with no barrier or resonance calculated, and a negative one means that the step gives out energy. Single points in PySCF, in a triple-zeta basis with diffuse functions (quadruple zeta for CCSD(T)), on ωB97X-D3(BJ) structures, with a shared spin–orbit shift and, unless the value is vertical, zero-point energy. A member may never have been made. Each ion has the lowest form that any start reached. Other isomers weren't searched for, and may lie lower. Thresholds of attachment aren't checked against measurements."], "members": [{"member": "e⁻ + Sn(OtBu) → Sn⁻ + OtBu", "ωB97M-V": 2.1, "PBE0-D3(BJ)": 1.88, "r²SCAN-D4": 1.81, "B2GP-PLYP-D3(BJ)": 2.23, "CCSD(T)": 2.07}, {"member": "e⁻ + Sn(OtBu)2 → Sn(OtBu)⁻ + OtBu", "ωB97M-V": 2.68, "PBE0-D3(BJ)": 2.44, "r²SCAN-D4": 2.39, "B2GP-PLYP-D3(BJ)": 2.83}, {"member": "e⁻ + Sn(OtBu)3 → Sn(OtBu)2⁻ + OtBu", "ωB97M-V": 0.78, "PBE0-D3(BJ)": 0.67, "r²SCAN-D4": 0.73, "B2GP-PLYP-D3(BJ)": 0.85}, {"member": "e⁻ + Sn(OtBu)4 → Sn(OtBu)3⁻ + OtBu", "ωB97M-V": 0.39, "PBE0-D3(BJ)": 0.31, "r²SCAN-D4": 0.24, "B2GP-PLYP-D3(BJ)": 0.48}], "agreement": {"margin": 0.05, "all methods": {"on_each_member's_sign": {"agree": 4, "disagree": 0}, "on_each_pair's_order": {"agree": 6, "disagree": 0}}, "PBE0-D3(BJ) against ωB97M-V": {"on_each_member's_sign": {"agree": 4, "disagree": 0}, "on_each_pair's_order": {"agree": 6, "disagree": 0}, "mean_difference": -0.163, "mean_absolute_difference_as_percent_of_the_mean_size": 10.9, "mean_absolute_difference_in_changes_between_members_as_percent_of_their_mean_size": 7.2}, "r²SCAN-D4 against ωB97M-V": {"on_each_member's_sign": {"agree": 4, "disagree": 0}, "on_each_pair's_order": {"agree": 6, "disagree": 0}, "mean_difference": -0.195, "mean_absolute_difference_as_percent_of_the_mean_size": 13.1, "mean_absolute_difference_in_changes_between_members_as_percent_of_their_mean_size": 10.5}, "B2GP-PLYP-D3(BJ) against ωB97M-V": {"on_each_member's_sign": {"agree": 4, "disagree": 0}, "on_each_pair's_order": {"agree": 6, "disagree": 0}, "mean_difference": 0.11, "mean_absolute_difference_as_percent_of_the_mean_size": 7.4, "mean_absolute_difference_in_changes_between_members_as_percent_of_their_mean_size": 3.4}}}]}